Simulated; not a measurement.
{"formula": "RuTe2", "space_group": "Pnnm", "property": "point defect", "of": {"defect": "Sb on Te's site"}, "method": {"name": "r²SCAN supercell at one k-point, searched from several starting structures in PBEsol, corrected for its size, and set against HSE06's band edges", "program": "VASP 6.6.1, with our DFT code for the band edges and the permittivity, and pydefect 0.10.1 for the correction", "known_error": "Twenty-four acceptors' levels were 0.26 eV from measured ones on average, and mostly too deep; formation energies were 0.5 eV off for Schottky and Frenkel pairs, nearly all in halides, and a like calculation of neutral oxygen vacancies was 0.8 eV off."}, "notes": ["Charges from +1 to −1 were calculated, in a supercell of 48 atoms whose images lie 10.7 Å apart. There, at one mean-value k-point, away from Γ, VASP relaxed nine defect structures with PBEsol, and then, with r²SCAN, the best at each charge that the defect held. A relaxation stops, often at its first step in the second functional, once it is predicted to gain under 4 meV more in the first or 8 meV in the second, and that gain is counted. One that runs out of steps may have up to 50 meV left. The size correction (after Kumagai and Oba) uses a static permittivity of 19 to 28 by axis.", "This method has missed carriers that trap themselves on low-spin Co in its oxides, so it may miss one on Ru here, and a level near a band edge may in truth be deeper.", "Only the nearest neighbours are listed, so longer bonds may be left out."], "caution": "Some of these results are doubtful; see the notes after them.", "structure": {"cell": {"a": 5.334, "b": 6.441, "c": 4.039}, "sites": [["Ru", "2a", 0, 0, 0], ["Te", "4g", 0.2196, 0.3671, 0]], "relaxed_in": "r²SCAN", "starting_structure": "a measured one from the Crystallography Open Database"}, "values": {"host_band_gap_eV": 1.08, "stable_charges": [-1], "further_charges_may_be_stable": true, "transition_levels": [], "formation_energy_with_fermi_level_at_valence_band_top_eV": {"-1": 0.59}, "formation_energy_with_fermi_level_in_mid_gap_eV": 0.05, "growth_for_these_energies": {"favours_the_defect": "most", "chemical_potentials_from_elements_at_0_K_eV": {"Sb": -0.54, "Te": -0.6}, "in_equilibrium_with": ["solid RuSbTe from our own calculations"]}}, "ground_state": {"method": "r²SCAN", "program": "our DFT code", "energy_above_hull_meV_per_atom": 0, "magnetic_order": "none"}, "notes_on_the_results": {"notes": ["Aligned by the mean electrostatic potential, HSE06's valence-band top lies 0.29 eV below r²SCAN's, and its conduction-band bottom 0.26 eV above r²SCAN's, whose gap is 0.53 eV with the supercell's settings. These values leave out spin–orbit coupling, which narrows the ground state's gap by 0.06 eV. Unless it is said below, a deep level stays put while those edges move, so its depth changes by that edge's shift.", "At a charge of −1, it has 3 Ru at 2.66 Å and 1 Te at 2.88 Å, where Te had 3 Ru at 2.65 Å and 1 Te at 2.90 Å. At a charge of +1, it has 3 Ru at 2.55 to 2.65 Å and 1 Te at 2.85 Å, where Te had 3 Ru at 2.65 Å and 1 Te at 2.90 Å.", "At a charge of +1, but for the move of the valence-band top to HSE06's, holes are bound hardly more deeply than in the perfect crystal, if at all, and may lie on the host. So that charge isn't counted. Whether a charge more positive than −1 is stable isn't known, since that turns on an energy that this method can't give.", "These numbers aren't settled, and are only for information. With the Fermi level at the valence-band top, the formation energy came out at 0.46 eV at a charge of +1. Counted from the valence-band top, the runs put the level (+1/−1) at 0.07 eV.", "With the Fermi level less than 0.49 eV below the conduction-band bottom its energy is below zero, so it would form until it had pushed the Fermi level back.", "The remaining notes are on the crystal's structure and ground state.", "Without spin–orbit coupling, a narrow gap in r²SCAN of a compound of Sb, Te, Hg or Tl can be too wide as well as too narrow."]}, "run_times": {"this_property": ["Our DFT code, r²SCAN single point (6 atoms, 72 k-points): 5 s on 4 vCPUs (Intel Xeon 6975P-C).", "Our DFT code, HSE06 single point with band energies (6 atoms, 128 k-points, bands at 5 k-points): 91 s on 16 vCPUs (AMD EPYC).", "Our DFT code, r²SCAN single point with band energies (6 atoms, 180 k-points, bands at 4 k-points): 10 s on 4 vCPUs (Intel Xeon Platinum 8488C).", "Our DFT code, r²SCAN DFPT Γ-point phonons, permittivity and Born charges with their ground state (6 atoms, 160 k-points, further k-points of its own for the field's response): 82 s on 4 vCPUs (AMD EPYC 9R45).", "pydefect, finite-size charge corrections, 8 runs: 2 to 4 s each on 4 vCPUs, summing to 20 s.", "Its runs, timed or not, include those on the perfect crystal, and any on an element, but not those behind its hull of competing phases."]}}